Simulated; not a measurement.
{"formula": "Fr3CoH6", "space_group": "Fm-3m", "property": "band gap", "method": {"name": "HSE06, without phonons or spin–orbit coupling, but for the values that name the coupling", "program": "dft", "known_error": "In our tests on eight compounds of Cr, Fe, Co or Ni without moments, HSE06's gap was always wider than the measured one, by 0.5 to 2.3 eV, about as much as it lay above plain r²SCAN's."}, "notes": ["If this gap lies between the filled and the empty d levels of Co, HSE06 may overstate it, since in pyrite it sets such levels over 1 eV farther apart than GW does (Zhang and Jiang, 2021, Front. Chem. 9, 747972).", "The change that spin–orbit coupling makes to the gap is from HSE06 made self-consistent with it.", "The remaining notes are on the crystal's structure and ground state.", "Nearly all the compounds of Fr from which the hull is built are copies of like elements' compounds, so a missing competing phase is likelier than usual."], "values": {"band_gap_eV": 3.9, "gap_type": "indirect", "valence_top_at": "Γ", "conduction_bottom_at": "X", "least_direct_gap_eV": 3.94, "least_direct_gap_at": "X", "band_gap_with_spin_orbit_eV": 3.85, "gap_type_with_spin_orbit": "indirect, but nearly direct", "least_direct_gap_with_spin_orbit_eV": 3.87}, "structure": {"cell": {"a": 9.121}, "sites": [["Fr", "4a", 0, 0, 0], ["Fr", "8c", 0.25, 0.25, 0.25], ["Co", "4b", 0.5, 0.5, 0.5], ["H", "24e", 0.3281, 0, 0]], "relaxed_in": "r²SCAN", "starting_structure": "a guess, made by putting other elements into another crystal's structure, with its cell estimated from like compounds, by learned potentials and a fit to DFT's volumes"}, "ground_state": {"method": "r²SCAN", "program": "dft", "energy_above_hull_meV_per_atom": 0, "band_gap_eV": 2.15, "band_gap_with_spin_orbit_eV": 2.13, "magnetic_order": "none"}, "run_times": {"this_property": ["HSE06 single point with band energies, 2 runs (10 atoms): 5 s (3×3×3 k-mesh, bands at 1 k-point) and 18 s (4×4×4 k-mesh, bands at 2 k-points) on 16 vCPUs.", "HSE06+SOC single point with band energies (10 atoms, 3×3×3 k-mesh, bands at 1 k-point): 1.8 min on 32 vCPUs (AMD EPYC).", "Together these used 65 vCPU-minutes."]}}